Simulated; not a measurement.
{"formula": "Be2SiO4", "space_group": "R-3", "property": "the electronic and static permittivities, Born charges and optical vibrations at Γ", "method": {"name": "the dielectric response, starting from the crystal as relaxed in r²SCANh", "program": "our DFT code", "run_in": "r²SCANh", "as_run": ["Our DFT code calculated the response to a field and the vibrations at Γ by perturbation theory in r²SCANh, for the relaxed crystal."], "by_quantity": ["birefringence: r²SCANh, of the electrons alone, at long wavelengths; in size", "refractive index: r²SCANh, of the electrons alone, at long wavelengths"], "in_general": "Perturbation theory gives the electronic permittivity and, except in most magnets, the Born charges. Where it can't take the ground state's functional, another stands in. Harmonic vibrations give the ions' part. Against measurements, r²SCAN's electronic permittivity was typically 5% off (HSE06's 2%), at worst 31% high or 66% low, and the top frequency 3%. Across 120 crystals, r²SCAN's static permittivity was typically 4% off below 20, and 21% above. Our DFT code gives the electrons' response and force constants. A repeat uses VASP. Our own scripts take slopes where runs give only forces or Berry phases, impose symmetry and sum rules, find the modes, and apply Gonze and Lee's formulas."}, "notes": ["Our DFT code calculated the response to a field and the vibrations at Γ by perturbation theory in r²SCANh, for the relaxed crystal."], "values": {"electronic_permittivity": 2.69, "static_permittivity": 5.8, "refractive_index": 1.641, "birefringence": 0.015, "lowest_optical_vibration_at_Γ_in_cm⁻¹": 163, "highest_vibration_at_Γ_without_the_longitudinal_shift_in_cm⁻¹": 1043, "highest_vibration_at_Γ_with_the_longitudinal_shift_in_cm⁻¹": 1136}, "structure": {"cell": {"a": 12.437, "c": 8.223}, "sites": [["Be", "18f", 0.0155, 0.2099, 0.4156], ["Be", "18f", 0.0174, 0.2116, 0.0844], ["Si", "18f", 0.0158, 0.2115, 0.7499], ["O", "18f", 0, 0.6671, 0.5834], ["O", "18f", 0.0866, 0.2089, 0.5848], ["O", "18f", 0.088, 0.2095, 0.2498], ["O", "18f", 0.0876, 0.2099, 0.9152]], "relaxed_in": "r²SCANh", "starting_structure": "a measured one from the Crystallography Open Database"}, "notes_on_the_results": {"notes": ["Electronic permittivity ε∞, with the ions held: 2.68 in the plane of a and b and 2.72 along c, with a mean of 2.69. Well below the gap and above the vibrations, the mean gives a refractive index of 1.641, and the birefringence is 0.015, with the higher index for a field along c.", "Born charges in e, as means over directions, with their range over an element's sites: Be +1.92 to +1.93, Si +3.22, O −1.77 to −1.76.", "Static permittivity, with the ions free and the cell held: 5.79 in the plane of a and b and 5.93 along c, with a mean of 5.84. Of the 3.15 that the ions add to the mean, 0.72 comes from the vibration at 701 cm⁻¹ (kinetic energy 52% Be and 47% O), 0.32 from that at 426 cm⁻¹ (79% O and 11% Si) and 0.32 from that at 735 cm⁻¹ (63% Be and 35% O). The lowest vibration that adds 0.1 or more is at 354 cm⁻¹ (94% O), and adds 0.15. The polar vibrations' mean frequency, weighted by what each adds and taken over inverse squares, is 625 cm⁻¹.", "Optical vibrations at Γ, without the longitudinal shift, run from 163 to 1043 cm⁻¹, and number 123. The lowest one's kinetic energy is 72% O and 19% Si, and the highest one's 59% O, 30% Si and 11% Be. With the field that a long polar wave brings, the highest frequency in any direction is 1136 cm⁻¹, and that vibration's kinetic energy is 51% O, 25% Si and 24% Be."]}, "run_times": {"this_calculation": ["Our DFT code, r²SCANh DFPT Γ-point phonons with their ground state (42 atoms, 3×3×3 k-mesh): 34 min on 32 vCPUs (AMD EPYC).", "Our DFT code, r²SCANh single point (42 atoms, 2×2×2 k-mesh): 9 s on 16 vCPUs (AMD EPYC).", "Our DFT code, r²SCANh DFPT permittivity and Born charges with their ground state (42 atoms, 2×2×2 k-mesh): 3.4 min on 16 vCPUs (AMD EPYC).", "Together these used 19 vCPU-hours."]}}